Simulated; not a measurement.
{"formula": "La6PuO12", "space_group": "R-3", "property": "band gap", "method": {"name": "HSE06, without phonons or spin–orbit coupling", "program": "dft", "known_error": "We have no test on such magnets, and in our tests on four magnetic dioxides of actinides HSE06 missed the measured gap by 0.3 eV on average."}, "notes": ["The least direct gap is taken within one spin.", "Spin–orbit coupling, which is left out, splits a partly filled f shell, and may change this gap markedly.", "Coordinates of k are in the reciprocal axes of the conventional cell.", "The remaining notes are on the crystal's structure and ground state.", "A partly filled 5f shell has several states in r²SCAN, and a calculation can end in one that is up to 0.1 eV per atom above the lowest, with another gap and another ranking of the magnetic orders.", "r²SCAN puts the filled 5f levels of plutonium too high and the empty ones too low, so the real gap may be much wider than r²SCAN's, as it was by 1.5 to 2 eV in our tests of three dioxides.", "r²SCAN can choose the wrong magnetic order, or give one to a crystal that really has none."], "caution": "The crystal's structure or ground state is in some doubt; see the notes after the results.", "structure": {"cell": {"a": 10.445, "c": 10.001}, "sites": [["La", "18f", 0.0445, 0.2538, 0.6466], ["Pu", "3a", 0, 0, 0], ["O", "18f", 0.0356, 0.2262, 0.4033], ["O", "18f", 0.0417, 0.1885, 0.8935]], "relaxed_in": "r²SCAN", "starting_structure": "a calculated one from the Alexandria database"}, "values": {"band_gap_eV": 2.75, "gap_type": "indirect, but nearly direct", "valence_top_at": "zone-boundary point k = (0.5, 0, 0.5)", "conduction_bottom_at": "zone-boundary point k = (0.5, 0.5, 0)", "least_direct_gap_eV": 2.77, "least_direct_gap_at": "zone-boundary point k = (0, 1, 0.5)", "band_gap_with_spin_orbit_eV": null}, "ground_state": {"method": "r²SCAN", "program": "dft", "energy_above_hull_meV_per_atom": 0, "band_gap_eV": 1.0, "band_gap_with_spin_orbit_eV": 0.9, "magnetic_order": "ferromagnetic", "kind_of_order_is_decided_in_this_method": false}, "notes_on_the_results": {"notes": ["Both edges belong to the majority spin.", "HSE06 with spin–orbit coupling isn't set up here for magnets. The change that the coupling makes in r²SCAN would leave a gap of 2.65 eV, but what it does to this partly filled shell there needn't hold in HSE06.", "The remaining notes are on the crystal's structure and ground state.", "The ground state's moments on plutonium are the spins alone, without the orbital moments that spin–orbit coupling brings. The real moments on plutonium, and their order, may be quite different, or they may vanish.", "The magnetic order is undecided, since the lowest states are too close to rank with confidence.", "A distortion to a lower symmetry strains the crystal by up to 0.2% and shifts atoms by up to 0.02 Å, which is averaged out in the structure that is given."]}, "run_times": {"this_property": ["HSE06 single point with band energies, 2 runs (19 atoms, 3×3×3 k-mesh, bands at 8 k-points, spin-polarised): 19 to 31 min each on 16 vCPUs (Intel Xeon).", "PBEsol+U single point, 2 runs (19 atoms, 12 k-points, spin-polarised): 18 to 27 s each on 4 vCPUs (Intel Xeon).", "PBEsol+U search for the lowest filling of the orbitals (19 atoms, 12 k-points, spin-polarised, light settings): 2.0 min on 4 vCPUs (Intel Xeon).", "Together these used 13 vCPU-hours."]}}